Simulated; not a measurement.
{"formula": "Cs3F5", "space_group": "Fdd2", "property": "electric field gradients and quadrupole couplings", "method": {"name": "r²SCAN", "program": "dft", "known_error": "In our tests on 74 crystals, none a known magnet or with a U, 83 quadrupole couplings lay typically 10% from the measured ones, but small ones can be far off, and in four salts with nearly degenerate d orbitals Fe's Mössbauer splittings were mostly 1.6 to 3 times too large."}, "notes": ["The gradients are for atoms at rest. Vzz is the tensor's principal value of largest size. A coupling is the size of eQVzz/h, for the isotope's tabulated quadrupole moment Q (Stone, IAEA, INDC(NDS)-0833, 2021). A site's number counts its element's sites in the structure's order.", "The gradients are those of the magnetic state, whose order, uneven filling of the orbitals or slight distortion can give a site a gradient or an asymmetry that the structure's symmetry forbids. Where it makes a site's atoms differ, the largest is given. An NQR line leaves out the hyperfine field of that order, which would split it.", "The remaining notes are on the crystal's structure and ground state.", "Where the moments lie on non-metals, the gap in r²SCAN can be far narrower than a hybrid functional's.", "r²SCAN can choose the wrong magnetic order, or give one to a crystal that really has none."], "caution": "Some of these results are doubtful; see the notes after them.", "values": {"sites": {"Cs1": {"Vzz_1e21_V_per_m2": 3.42, "asymmetry": 0.85, "Vzz_axis": "at 83° to its shortest bond (to F)", "isotope": "133Cs", "quadrupole_coupling_size_MHz": 0.284, "highest_NQR_line_MHz": 0.056}, "Cs2": {"Vzz_1e21_V_per_m2": 6.86, "asymmetry": 0.65, "Vzz_axis": "at 77° to its shortest bond (to F)", "isotope": "133Cs", "quadrupole_coupling_size_MHz": 0.569, "highest_NQR_line_MHz": 0.116}, "F1": {"Vzz_1e21_V_per_m2": 1.96, "asymmetry": 0.48}, "F2": {"Vzz_1e21_V_per_m2": 25.0, "asymmetry": 0.05}, "F3": {"Vzz_1e21_V_per_m2": 23.4, "asymmetry": 0.03}}}, "structure": {"cell": {"a": 5.464, "b": 17.643, "c": 15.182}, "sites": [["Cs", "8a", 0, 0, 0], ["Cs", "16b", 0.03, 0.1639, 0.5203], ["F", "8a", 0, 0, 0.4254], ["F", "16b", 0.0575, 0.1383, 0.1151], ["F", "16b", 0.0427, 0.1888, 0.9108]], "relaxed_in": "r²SCAN", "starting_structure": "a calculated one from the Alexandria database"}, "ground_state": {"method": "r²SCAN", "program": "dft", "energy_above_hull_meV_per_atom": 48, "magnetic_order": "antiferromagnetic", "kind_of_order_is_decided_in_this_method": false}, "notes_on_the_results": {"notes": ["Where the asymmetry is near 1, Vzz's sign and axis say little.", "The remaining notes are on the crystal's structure and ground state.", "The magnetic order is undecided, since the lowest states are too close to rank with confidence.", "The gap depends on the order: in r²SCAN and on the same k-points, another state, with a net moment of 2.0 μB per formula unit, has a gap that is 0.17 eV narrower."]}, "run_times": {"this_property": ["r²SCAN single point with electric field gradients (32 atoms, 80 k-points, spin-polarised): 65 s on 16 vCPUs (Intel Xeon)."]}}